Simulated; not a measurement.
{"formula": "CaAl2Se2S2", "space_group": "Cccm", "property": "shifts of the vibrations at Γ with pressure", "method": {"name": "harmonic modes at Γ, from force constants by perturbation theory in r²SCAN, in cells with 2% less and more volume, with the shape and atoms relaxed", "program": "The DFT code, with our own scripts for the modes and their slopes", "known_error": "In our tests on 14 insulators without moments, half of 62 measured slopes, all under 10 cm⁻¹ per GPa, were met within 0.4, and nine in ten within 1.1."}, "notes": ["A Grüneisen parameter is −d ln ν/d ln V, and a slope is that times the frequency over the bulk modulus, both at zero pressure and 0 K.", "In our tests, two codes' Grüneisen parameters differed by up to 0.15 for lines above 170 cm⁻¹, and mostly by up to 0.4 for those from 90 to 150, and none under 90 was compared. For a line near 90 cm⁻¹ that pressure softens fast, they were −5.9 and −4.4.", "Polar modes are taken at their transverse frequencies.", "The remaining notes are on the crystal's structure and ground state.", "The gap in r²SCAN is typically 20 to 30% too narrow, by our tests."], "structure": {"cell": {"a": 6.097, "b": 10.327, "c": 10.559}, "sites": [["Ca", "4a", 0, 0, 0.25], ["Al", "8l", 0.0075, 0.2639, 0], ["Se", "8k", 0.25, 0.25, 0.3289], ["S", "8l", 0.227, 0.0849, 0]], "relaxed_in": "r²SCAN", "starting_structure": "a calculated one, made by putting other elements into a structure from the Materials Project or the Crystallography Open Database and relaxing it with the learned potential PET-OMat"}, "values": {"highest_mode_slope_cm-1_per_GPa": 6.0, "highest_mode_gruneisen_parameter": 0.48, "least_gruneisen_parameter_of_modes_from_50_cm-1": 0.07, "modes": [{"frequency_cm-1": 59, "symmetry": "B3u", "allowed_in": "infrared", "gruneisen_parameter": 2.1, "slope_cm-1_per_GPa": 3.2, "kinetic_energy_and_motion": "Se 61%, S 21%, Al 15%"}, {"frequency_cm-1": 65, "symmetry": "B2g", "allowed_in": "Raman", "gruneisen_parameter": 2.1, "slope_cm-1_per_GPa": 3.6, "kinetic_energy_and_motion": "Se 74%, Ca 18%"}, {"frequency_cm-1": 74, "symmetry": "B3g", "allowed_in": "Raman", "gruneisen_parameter": 0.3, "slope_cm-1_per_GPa": 0.6, "kinetic_energy_and_motion": "Ca 54%, Se 45%"}, {"frequency_cm-1": 81, "symmetry": "B2u", "allowed_in": "infrared", "gruneisen_parameter": 1.8, "slope_cm-1_per_GPa": 3.8, "kinetic_energy_and_motion": "Se 51%, S 26%, Al 23%"}, {"frequency_cm-1": 88, "symmetry": "B3g", "allowed_in": "Raman", "gruneisen_parameter": 1.0, "slope_cm-1_per_GPa": 2.3, "kinetic_energy_and_motion": "Se 64%, Ca 26%"}, {"frequency_cm-1": 97, "symmetry": "Au", "allowed_in": "neither Raman nor infrared", "gruneisen_parameter": 1.8, "slope_cm-1_per_GPa": 4.5, "kinetic_energy_and_motion": "Se 71%, Al 22%"}, {"frequency_cm-1": 101, "symmetry": "B3u", "allowed_in": "infrared", "gruneisen_parameter": 2.4, "slope_cm-1_per_GPa": 6.2, "kinetic_energy_and_motion": "Ca 75%"}, {"frequency_cm-1": 114, "symmetry": "B1u", "allowed_in": "infrared", "gruneisen_parameter": 3.9, "slope_cm-1_per_GPa": 11.3, "kinetic_energy_and_motion": "Ca 85%"}, {"frequency_cm-1": 126, "symmetry": "B3g", "allowed_in": "Raman", "gruneisen_parameter": 2.6, "slope_cm-1_per_GPa": 8.6, "kinetic_energy_and_motion": "Se 67%, Ca 19%"}, {"frequency_cm-1": 131, "symmetry": "B2g", "allowed_in": "Raman", "gruneisen_parameter": 0.5, "slope_cm-1_per_GPa": 1.6, "kinetic_energy_and_motion": "Se 66%, Al 17%, Ca 16%"}, {"frequency_cm-1": 143, "symmetry": "B2g", "allowed_in": "Raman", "gruneisen_parameter": 1.8, "slope_cm-1_per_GPa": 6.7, "kinetic_energy_and_motion": "S 78%, Ca 20%"}, {"frequency_cm-1": 145, "symmetry": "B3g", "allowed_in": "Raman", "gruneisen_parameter": 1.6, "slope_cm-1_per_GPa": 5.8, "kinetic_energy_and_motion": "S 93%"}, {"frequency_cm-1": 145, "symmetry": "B2u", "allowed_in": "infrared", "gruneisen_parameter": 1.8, "slope_cm-1_per_GPa": 6.7, "kinetic_energy_and_motion": "Ca 51%, S 27%, Al 17%"}, {"frequency_cm-1": 154, "symmetry": "B1g", "allowed_in": "Raman", "gruneisen_parameter": 2.1, "slope_cm-1_per_GPa": 8.4, "kinetic_energy_and_motion": "Ca 92%"}, {"frequency_cm-1": 160, "symmetry": "B2g", "allowed_in": "Raman", "gruneisen_parameter": 3.1, "slope_cm-1_per_GPa": 13.0, "kinetic_energy_and_motion": "Ca 46%, Se 35%, S 16%"}, {"frequency_cm-1": 162, "symmetry": "B2u", "allowed_in": "infrared", "gruneisen_parameter": 2.0, "slope_cm-1_per_GPa": 8.4, "kinetic_energy_and_motion": "Se 45%, Ca 34%"}, {"frequency_cm-1": 162, "symmetry": "B3u", "allowed_in": "infrared", "gruneisen_parameter": 1.1, "slope_cm-1_per_GPa": 4.6, "kinetic_energy_and_motion": "Se 39%, S 33%, Al 19%"}, {"frequency_cm-1": 175, "symmetry": "B1g", "allowed_in": "Raman", "gruneisen_parameter": 0.07, "slope_cm-1_per_GPa": 0.3, "kinetic_energy_and_motion": "S 47%, Al 47%"}, {"frequency_cm-1": 179, "symmetry": "Au", "allowed_in": "neither Raman nor infrared", "gruneisen_parameter": 1.08, "slope_cm-1_per_GPa": 5.0, "kinetic_energy_and_motion": "S 87%"}, {"frequency_cm-1": 179, "symmetry": "Ag", "allowed_in": "Raman", "gruneisen_parameter": 0.13, "slope_cm-1_per_GPa": 0.6, "kinetic_energy_and_motion": "Al 51%, S 49%"}, {"frequency_cm-1": 188, "symmetry": "B1u", "allowed_in": "infrared", "gruneisen_parameter": 1.27, "slope_cm-1_per_GPa": 6.1, "kinetic_energy_and_motion": "S 78%, Se 19%"}, {"frequency_cm-1": 194, "symmetry": "B1g", "allowed_in": "Raman", "gruneisen_parameter": 0.32, "slope_cm-1_per_GPa": 1.6, "kinetic_energy_and_motion": "Se 88%"}, {"frequency_cm-1": 199, "symmetry": "Ag", "allowed_in": "Raman", "gruneisen_parameter": 0.37, "slope_cm-1_per_GPa": 1.9, "kinetic_energy_and_motion": "Se 89%"}, {"frequency_cm-1": 234, "symmetry": "B3u", "allowed_in": "infrared", "gruneisen_parameter": 0.4, "slope_cm-1_per_GPa": 2.4, "kinetic_energy_and_motion": "S 46%, Se 42%"}, {"frequency_cm-1": 241, "symmetry": "B2u", "allowed_in": "infrared", "gruneisen_parameter": 0.56, "slope_cm-1_per_GPa": 3.4, "kinetic_energy_and_motion": "Se 48%, S 41%"}, {"frequency_cm-1": 300, "symmetry": "B3g", "allowed_in": "Raman", "gruneisen_parameter": 0.62, "slope_cm-1_per_GPa": 4.8, "kinetic_energy_and_motion": "Al 82%, Se 18%; stretches Al–Se"}, {"frequency_cm-1": 303, "symmetry": "B2g", "allowed_in": "Raman", "gruneisen_parameter": 0.66, "slope_cm-1_per_GPa": 5.1, "kinetic_energy_and_motion": "Al 77%, Se 23%; stretches Al–Se"}, {"frequency_cm-1": 322, "symmetry": "Ag", "allowed_in": "Raman", "gruneisen_parameter": 0.29, "slope_cm-1_per_GPa": 2.4, "kinetic_energy_and_motion": "S 68%, Al 24%"}, {"frequency_cm-1": 330, "symmetry": "B1g", "allowed_in": "Raman", "gruneisen_parameter": 0.34, "slope_cm-1_per_GPa": 2.9, "kinetic_energy_and_motion": "S 74%, Al 19%"}, {"frequency_cm-1": 365, "symmetry": "B1u", "allowed_in": "infrared", "gruneisen_parameter": 0.32, "slope_cm-1_per_GPa": 3.0, "kinetic_energy_and_motion": "Al 80%, Se 18%; stretches Al–Se"}, {"frequency_cm-1": 369, "symmetry": "Ag", "allowed_in": "Raman", "gruneisen_parameter": 0.42, "slope_cm-1_per_GPa": 3.9, "kinetic_energy_and_motion": "Al 50%, S 50%; stretches Al–S"}, {"frequency_cm-1": 370, "symmetry": "B1g", "allowed_in": "Raman", "gruneisen_parameter": 0.47, "slope_cm-1_per_GPa": 4.4, "kinetic_energy_and_motion": "S 50%, Al 49%; stretches Al–S"}, {"frequency_cm-1": 378, "symmetry": "B3u", "allowed_in": "infrared", "gruneisen_parameter": 0.2, "slope_cm-1_per_GPa": 1.9, "kinetic_energy_and_motion": "Al 64%, S 34%; stretches Al–S"}, {"frequency_cm-1": 378, "symmetry": "B2u", "allowed_in": "infrared", "gruneisen_parameter": 0.19, "slope_cm-1_per_GPa": 1.9, "kinetic_energy_and_motion": "Al 64%, S 34%; stretches Al–S"}, {"frequency_cm-1": 409, "symmetry": "Au", "allowed_in": "neither Raman nor infrared", "gruneisen_parameter": 0.35, "slope_cm-1_per_GPa": 3.7, "kinetic_energy_and_motion": "Al 77%, Se 17%; stretches Al–Se"}, {"frequency_cm-1": 450, "symmetry": "B2u", "allowed_in": "infrared", "gruneisen_parameter": 0.47, "slope_cm-1_per_GPa": 5.5, "kinetic_energy_and_motion": "Al 61%, S 39%; stretches Al–S"}, {"frequency_cm-1": 451, "symmetry": "B3u", "allowed_in": "infrared", "gruneisen_parameter": 0.45, "slope_cm-1_per_GPa": 5.2, "kinetic_energy_and_motion": "Al 62%, S 38%; stretches Al–S"}, {"frequency_cm-1": 481, "symmetry": "Ag", "allowed_in": "Raman", "gruneisen_parameter": 0.51, "slope_cm-1_per_GPa": 6.3, "kinetic_energy_and_motion": "Al 67%, S 30%; stretches Al–S and Al–Se"}, {"frequency_cm-1": 487, "symmetry": "B1g", "allowed_in": "Raman", "gruneisen_parameter": 0.48, "slope_cm-1_per_GPa": 6.0, "kinetic_energy_and_motion": "Al 73%, S 24%; stretches Al–S and Al–Se"}], "bulk_modulus_GPa": 39, "percent_change_of_axes_for_1_percent_of_volume": {"a": 0.16, "b": 0.42, "c": 0.42}}, "ground_state": {"method": "r²SCAN", "program": "dft", "energy_above_hull_meV_per_atom": 15, "magnetic_order": "none"}, "notes_on_the_results": {"notes": ["A separate calculation of its harmonic spectrum, by frozen waves, found no imaginary mode at its own wavevectors."]}, "run_times": {"this_property": ["r²SCAN relaxation in a fixed cell, 6 runs (14 atoms, 120 k-points): from 8 s (1 step) to 25 s (5 steps) on 16 vCPUs (AMD EPYC), summing to 93 s.", "r²SCAN DFPT Γ-point phonons with their ground state, 3 runs (14 atoms, 32 k-points): 22 to 42 s each on 16 vCPUs (Intel Xeon), summing to 92 s.", "Together these used 49 vCPU-minutes."]}}